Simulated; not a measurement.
{"material": "Hf0.75Zr0.25O2 with Ti on 6.25% of the cation sites, stress-free", "series": ["Fluorite oxides with 2 Ti on cation sites, in a cell of 32 formula units, stress-free: the host changes", "Hf0.75Zr0.25O2 with 2 X on cation sites, in a cell of 32 formula units, stress-free: the element X changes", "Hf0.75Zr0.25O2 with n Ti on cation sites, in a cell of 32 formula units, stress-free: the number n changes"], "method": "Plane-wave PAW DFT in our DFT code, with static nuclei, in a neutral periodic cell of 32 formula units, Hf23Zr7Ti2O64. Structures were searched with the learned potential PET-MAD, which also proposed the steps, and relaxed on r²SCAN+rVV10's forces at the k-point (¼, ¼, ¼). Values in r²SCAN, PBEsol and LDA are each relaxed again in that functional, on its own lattice, and HSE06's are single points on the r²SCAN+rVV10 structures. Energies, gaps and charges are taken on four k-points that include Γ, after a search for lower electronic states, which also tries spin in the main method, and in the others if the gap is narrow. A gap is between the last filled and the first empty level there, a defect's included. The smooth cutoff is centred at 570 eV, or 510 eV in HSE06. The cell's edges are free and its angles held, but for the monoclinic phase's own. The polar phase's long axis is a, its polar and spacer layers alternate along b, and its polar axis is c. Space groups are those of the pure oxides. Each phase was tested for a plateau by relaxing its atoms further, towards 0.001 eV/Å, and then its cell if they moved, and any fall of over 0.5 meV per formula unit was kept. The cations are in one fixed quasi-random arrangement. Coordinations are Hoppe's effective ones, with their weighted bond lengths. The search for the tetragonal phase leans against forms in which Hf and Zr lose their eighth bond, and of two searches for a sevenfold phase, one that keeps it whole is preferred to one that half collapses. Two cells' levels are lined up by the mean electrostatic potential at their O atoms. There is no vibrational, surface or interface energy.", "known_errors": ["The checks against measurements give mean differences, for r²SCAN+rVV10 unless another method is named. Our marks were set beforehand. A value's is in brackets, and changes between compositions or stresses have to be within 50% of their size, with 80% going the right way.", "The polar phase's lattice constants, against measured ones of HfO2 with Ce, Y or Zr and of ZrO2: 0.6% off on 16 values (mark 1%). This met our marks.", "The HSE06 gap, against a film of Hf0.5Zr0.5O2: 6% too high on 1 value (mark 10%). This met our marks.", "The tetragonal phase's energy over the monoclinic's at 0 K, against the heats of that change in hot HfO2 and ZrO2: 28% too high on 2 values (mark 30%); the change is 98% off. This missed our marks.", "Whether the dopants with which one lab found a high remanent polarisation (Y, La, Sr, Ba, Nd, Sm and Er) favour polar over monoclinic HfO2, at 6.25%, more than those with a low one (Al, Ga, In, Mg, Co and Ni): 42 of 42 pairs go the right way. This met our marks. The order within either group wasn't tested.", "Which way HfO2's phases move with more Y, Sr, Ba, Mg or Ce, against experiment: 5 of 6 go the right way. This met our marks. The wrong one is Mg's.", "Other dopants weren't checked, nor the effects of vacancies or strain.", "VASP's r²SCAN+rVV10 differs by 6% on 23 energies (of 36 meV per formula unit on average).", "In undoped crystals, on 33 energies (of 47 meV per formula unit on average), the differences from the RPA are 6% for r²SCAN+rVV10, 33% for r²SCAN, 13% for PBEsol, 35% for LDA and 50% for HSE06.", "A doped cell's stress-free phases are searched twice, the second time harder. So a lower form may remain.", "Another quasi-random arrangement of the dopants changed 84 energies between phases by 24% on average, and 28 meV per formula unit at most."], "energy_over_the_polar_phase_meV_per_formula_unit": {"monoclinic (P2₁/c)": {"r²SCAN+rVV10": -45.9, "r²SCAN": -62.6, "PBEsol": -63.0, "LDA": -51.6, "HSE06": -71.9, "methods_agree_on_the_sign": "yes"}, "antipolar orthorhombic (Pbca)": {"r²SCAN+rVV10": -16.3, "r²SCAN": -11.6, "PBEsol": -13.5, "LDA": -16.1, "HSE06": -8.6, "methods_agree_on_the_sign": "yes"}, "tetragonal (P4₂/nmc)": {"r²SCAN+rVV10": 51.5, "r²SCAN": 49.1, "PBEsol": 48.5, "LDA": 47.8, "HSE06": 43.9, "methods_agree_on_the_sign": "yes"}, "non-polar orthorhombic (Pbcn)": {"r²SCAN+rVV10": 52.6, "r²SCAN": 11.1, "PBEsol": 52.3, "LDA": 109.3, "HSE06": -15.7, "methods_agree_on_the_sign": "no"}}, "lowest_of_these": {"r²SCAN+rVV10": "monoclinic", "r²SCAN": "monoclinic", "PBEsol": "monoclinic", "LDA": "monoclinic", "HSE06": "monoclinic"}, "r²SCAN+rVV10_over_the_polar_phase_in_two_other_quasi_random_arrangements_searched_once_meV_per_formula_unit": [{"monoclinic": -45.5, "antipolar": -17.2, "tetragonal": 60.1, "Pbcn": 55.1}, {"monoclinic": -46.0, "antipolar": -16.6, "tetragonal": 49.8, "Pbcn": 55.4}], "changes": {"from": "Hf0.75Zr0.25O2, stress-free", "the monoclinic (P2₁/c) phase's energy over the polar phase's, in meV per formula unit": {"r²SCAN+rVV10": -4.4, "r²SCAN": -3.9, "PBEsol": -4.4, "LDA": -4.8, "HSE06": -4.4, "methods_agree_on_the_sign": "yes"}, "the antipolar orthorhombic (Pbca) phase's energy over the polar phase's, in meV per formula unit": {"r²SCAN+rVV10": 2.0, "r²SCAN": 2.9, "PBEsol": 1.9, "LDA": 1.2, "HSE06": 3.4, "methods_agree_on_the_sign": "too close to tell"}, "the tetragonal (P4₂/nmc) phase's energy over the polar phase's, in meV per formula unit": {"r²SCAN+rVV10": -16.0, "r²SCAN": -20.3, "PBEsol": -14.3, "LDA": -5.9, "HSE06": -21.7, "methods_agree_on_the_sign": "yes"}, "the non-polar orthorhombic (Pbcn) phase's energy over the polar phase's, in meV per formula unit": {"r²SCAN+rVV10": -24.7, "r²SCAN": -22.5, "PBEsol": -21.9, "LDA": -24.5, "HSE06": -23.1, "methods_agree_on_the_sign": "yes"}, "the polar phase's gap, in eV": {"r²SCAN+rVV10": -1.3, "r²SCAN": -1.3, "PBEsol": -1.12, "LDA": -1.12, "HSE06": -1.16, "methods_agree_on_the_sign": "yes"}, "the polar phase's last filled and first empty levels, in eV": {"HSE06": [0.03, -1.13]}}, "phases": {"polar orthorhombic (Pca2₁)": {"search": "PET-MAD relaxed 51 starts, of which 51 kept this phase, and r²SCAN+rVV10 refined 2.", "r²SCAN+rVV10": {"a_b_c_A": [5.231, 5.008, 5.039], "volume_per_cation_site_A3": 33.0, "by_element": {"Ti": {"coordination": 6.0, "bond_A": 2.021, "bader_charge_e": 2.36}, "Hf": {"coordination": 6.8, "bond_A": 2.13, "bader_charge_e": 2.73}, "Zr": {"coordination": 6.8, "bond_A": 2.141, "bader_charge_e": 2.69}, "O": {"coordination": 3.4, "bond_A": 2.123, "bader_charge_e": -1.35}}, "mean_anion_shifts_from_fluorite_A": {"tetragonal_along_a": 0.358, "polar_along_c": 0.284, "antipolar_along_c": 0.284}, "rms_shift_from_the_pure_phase_A": 0.05}, "r²SCAN": {"a_b_c_A": [5.252, 5.02, 5.055]}, "PBEsol": {"a_b_c_A": [5.225, 5.006, 5.034]}, "LDA": {"a_b_c_A": [5.177, 4.966, 4.99]}, "gap_eV": {"r²SCAN+rVV10": 3.38, "r²SCAN": 3.37, "PBEsol": 3.0, "LDA": 3.02, "HSE06": 4.66}}, "monoclinic (P2₁/c)": {"search": "PET-MAD relaxed 51 starts, of which 51 kept this phase, and r²SCAN+rVV10 refined 2.", "r²SCAN+rVV10": {"a_b_c_A": [5.258, 5.082, 5.176], "angles_deg": [90.0, 90.0, 99.3], "volume_per_cation_site_A3": 34.12, "by_element": {"Ti": {"coordination": 5.8, "bond_A": 2.012, "bader_charge_e": 2.35}, "Hf": {"coordination": 6.7, "bond_A": 2.125, "bader_charge_e": 2.72}, "Zr": {"coordination": 6.7, "bond_A": 2.135, "bader_charge_e": 2.68}, "O": {"coordination": 3.4, "bond_A": 2.121, "bader_charge_e": -1.34}}}, "r²SCAN": {"a_b_c_A": [5.294, 5.105, 5.173], "angles_deg": [90.0, 90.0, 99.5]}, "PBEsol": {"a_b_c_A": [5.268, 5.088, 5.165], "angles_deg": [90.0, 90.0, 99.6]}, "LDA": {"a_b_c_A": [5.214, 5.042, 5.13], "angles_deg": [90.0, 90.0, 99.6]}, "gap_eV": {"r²SCAN+rVV10": 3.37, "r²SCAN": 3.34, "PBEsol": 2.97, "LDA": 2.98, "HSE06": 4.63}, "last_filled_and_first_empty_levels'_shifts_from_the_polar_phase_eV": {"HSE06": [0.04, 0.0]}}, "antipolar orthorhombic (Pbca)": {"search": "PET-MAD relaxed 51 starts, of which 51 kept this phase, and r²SCAN+rVV10 refined 2.", "r²SCAN+rVV10": {"a_b_c_A": [5.212, 4.982, 5.042], "volume_per_cation_site_A3": 32.73, "by_element": {"Ti": {"coordination": 6.4, "bond_A": 2.043, "bader_charge_e": 2.36}, "Hf": {"coordination": 6.9, "bond_A": 2.132, "bader_charge_e": 2.73}, "Zr": {"coordination": 6.9, "bond_A": 2.144, "bader_charge_e": 2.69}, "O": {"coordination": 3.4, "bond_A": 2.126, "bader_charge_e": -1.35}}}, "r²SCAN": {"a_b_c_A": [5.222, 4.996, 5.056]}, "PBEsol": {"a_b_c_A": [5.209, 4.979, 5.037]}, "LDA": {"a_b_c_A": [5.168, 4.938, 4.993]}, "gap_eV": {"r²SCAN+rVV10": 3.4, "r²SCAN": 3.37, "PBEsol": 3.02, "LDA": 3.06, "HSE06": 4.67}, "last_filled_and_first_empty_levels'_shifts_from_the_polar_phase_eV": {"HSE06": [-0.11, -0.11]}}, "tetragonal (P4₂/nmc)": {"search": "PET-MAD relaxed 51 starts, of which 51 kept this phase, and r²SCAN+rVV10 refined 6.", "r²SCAN+rVV10": {"a_b_c_A": [5.195, 5.051, 5.052], "volume_per_cation_site_A3": 33.13, "by_element": {"Ti": {"coordination": 4.3, "bond_A": 1.887, "bader_charge_e": 2.33}, "Hf": {"coordination": 6.4, "bond_A": 2.126, "bader_charge_e": 2.74}, "Zr": {"coordination": 6.7, "bond_A": 2.149, "bader_charge_e": 2.7}, "O": {"coordination": 3.1, "bond_A": 2.112, "bader_charge_e": -1.35}}, "rms_shift_from_the_pure_phase_A": 0.19, "share_of_Hf_and_Zr_with_eight_bonds_of_those_that_vacancies_allow": 0.8}, "r²SCAN": {"a_b_c_A": [5.22, 5.062, 5.065]}, "PBEsol": {"a_b_c_A": [5.181, 5.05, 5.05]}, "LDA": {"a_b_c_A": [5.118, 5.006, 5.007]}, "gap_eV": {"r²SCAN+rVV10": 3.89, "r²SCAN": 3.91, "PBEsol": 3.44, "LDA": 3.42, "HSE06": 5.2}, "last_filled_and_first_empty_levels'_shifts_from_the_polar_phase_eV": {"HSE06": [-0.14, 0.4]}}, "non-polar orthorhombic (Pbcn)": {"search": "PET-MAD relaxed 51 starts, of which 51 kept this phase, and r²SCAN+rVV10 refined 2.", "r²SCAN+rVV10": {"a_b_c_A": [5.688, 4.902, 5.183], "volume_per_cation_site_A3": 36.13, "by_element": {"Ti": {"coordination": 5.6, "bond_A": 1.967, "bader_charge_e": 2.38}, "Hf": {"coordination": 5.8, "bond_A": 2.079, "bader_charge_e": 2.74}, "Zr": {"coordination": 5.8, "bond_A": 2.095, "bader_charge_e": 2.71}, "O": {"coordination": 2.9, "bond_A": 2.074, "bader_charge_e": -1.35}}}, "r²SCAN": {"a_b_c_A": [5.719, 4.903, 5.202]}, "PBEsol": {"a_b_c_A": [5.688, 4.903, 5.176]}, "LDA": {"a_b_c_A": [5.597, 4.891, 5.118]}, "gap_eV": {"r²SCAN+rVV10": 3.99, "r²SCAN": 3.96, "PBEsol": 3.58, "LDA": 3.6, "HSE06": 5.28}, "last_filled_and_first_empty_levels'_shifts_from_the_polar_phase_eV": {"HSE06": [-0.39, 0.22]}}}, "r²SCAN+rVV10_structure_of_the_polar_phase": {"cell_A": [[10.462, 0.0, 0.0], [0.0, 10.016, 0.0], [0.0, 0.0, 10.077]], "fractional_positions": {"Ti": "0.0193 0.0044 0.0007; 0.2308 0.5041 0.2526", "Hf": "0.0164 0.0094 0.5000; 0.9835 0.2399 0.7511; 0.0162 0.5083 0.4986; 0.9865 0.7423 0.2514; 0.2325 0.0085 0.7525; 0.2643 0.2422 0.0002; 0.2658 0.2426 0.5003; 0.2329 0.5091 0.7490; 0.2648 0.7382 0.4962; 0.5156 0.0103 0.0010; 0.4851 0.2444 0.2526; 0.4832 0.2427 0.7501; 0.5161 0.5098 0.9990; 0.5155 0.5090 0.4996; 0.4831 0.7388 0.2486; 0.4825 0.7419 0.7488; 0.7346 0.0085 0.2487; 0.7335 0.0106 0.7501; 0.7676 0.2392 0.9978; 0.7668 0.2415 0.4999; 0.7339 0.5102 0.7513; 0.7659 0.7452 0.0027; 0.7657 0.7417 0.4999", "Zr": "0.9857 0.2390 0.2469; 0.0176 0.5087 0.0026; 0.9844 0.7431 0.7489; 0.2338 0.0096 0.2482; 0.2663 0.7405 0.0016; 0.5147 0.0080 0.4997; 0.7357 0.5082 0.2495", "O": "0.1342 0.1462 0.1251; 0.1171 0.1455 0.3771; 0.1335 0.1461 0.6275; 0.1114 0.1406 0.8801; 0.0700 0.4134 0.1860; 0.1858 0.4126 0.4253; 0.0666 0.4100 0.6785; 0.1837 0.4092 0.9274; 0.1405 0.6392 0.1319; 0.1168 0.6438 0.3755; 0.1325 0.6456 0.6252; 0.1163 0.6468 0.8777; 0.0644 0.9111 0.1724; 0.1816 0.9086 0.4280; 0.0656 0.9125 0.6801; 0.1804 0.9143 0.9355; 0.3847 0.1134 0.1258; 0.3658 0.1066 0.3753; 0.3818 0.1061 0.6265; 0.3643 0.1071 0.8763; 0.3122 0.3520 0.1864; 0.4356 0.3375 0.4348; 0.3161 0.3412 0.6806; 0.4333 0.3398 0.9328; 0.3861 0.6068 0.1228; 0.3619 0.5999 0.3687; 0.3818 0.6056 0.6219; 0.3671 0.6048 0.8727; 0.3179 0.8417 0.1808; 0.4329 0.8358 0.4309; 0.3139 0.8396 0.6806; 0.4327 0.8423 0.9290; 0.6354 0.1458 0.1251; 0.6174 0.1462 0.3742; 0.6326 0.1470 0.6253; 0.6151 0.1457 0.8752; 0.5657 0.4115 0.1812; 0.6835 0.4109 0.4320; 0.5653 0.4131 0.6828; 0.6853 0.4115 0.9316; 0.6350 0.6458 0.1245; 0.6156 0.6453 0.3752; 0.6326 0.6460 0.6249; 0.6161 0.6474 0.8753; 0.5651 0.9112 0.1809; 0.6843 0.9114 0.4312; 0.5655 0.9116 0.6824; 0.6840 0.9131 0.9327; 0.8882 0.0994 0.1184; 0.8672 0.1046 0.3728; 0.8827 0.1053 0.6234; 0.8656 0.1070 0.8724; 0.8181 0.3381 0.1785; 0.9334 0.3395 0.4309; 0.8158 0.3399 0.6820; 0.9345 0.3413 0.9305; 0.8867 0.6085 0.1262; 0.8673 0.6061 0.3760; 0.8827 0.6047 0.6253; 0.8657 0.6127 0.8769; 0.8149 0.8373 0.1858; 0.9345 0.8396 0.4321; 0.8152 0.8402 0.6822; 0.9367 0.8535 0.9369"}}, "run_times": ["one phase's search with PET-MAD, and its r²SCAN+rVV10 relaxations in our DFT code, 20 runs (96 atoms): 114 to 982 s each on 8 vCPUs (AMD EPYC, AMD EPYC 9755, Intel Xeon, Intel Xeon 6975P-C).", "tighter r²SCAN+rVV10 relaxations of the phases in our DFT code, 15 runs (96 atoms): 57 to 132 s each on 8 vCPUs (AMD EPYC 9755).", "r²SCAN+rVV10 single points in our DFT code, with a search for lower electronic states and Bader charges (96 atoms): 2,069 s on 8 vCPUs (AMD EPYC 9755).", "the phases, bands and saddle relaxed again in r²SCAN, in our DFT code, with steps from PET-MAD (96 atoms): 2,551 s on 8 vCPUs (AMD EPYC 9755).", "tighter r²SCAN relaxations of the phases in our DFT code (96 atoms): 309 s on 8 vCPUs (AMD EPYC 9755).", "r²SCAN single points in our DFT code, with a search for lower electronic states (96 atoms): 946 s on 8 vCPUs (AMD EPYC 9755).", "the phases, bands and saddle relaxed again in PBEsol, in our DFT code, with steps from PET-MAD (96 atoms): 1,603 s on 8 vCPUs (AMD EPYC 9755).", "tighter PBEsol relaxations of the phases in our DFT code (96 atoms): 252 s on 8 vCPUs (AMD EPYC 9755).", "PBEsol single points in our DFT code, with a search for lower electronic states (96 atoms): 212 s on 8 vCPUs (AMD EPYC 9755).", "the phases, bands and saddle relaxed again in LDA, in our DFT code, with steps from PET-MAD (96 atoms): 1,486 s on 8 vCPUs (AMD EPYC 9755).", "tighter LDA relaxations of the phases in our DFT code (96 atoms): 318 s on 8 vCPUs (AMD EPYC 9755).", "LDA single points in our DFT code, with a search for lower electronic states (96 atoms): 238 s on 8 vCPUs (AMD EPYC 9755).", "HSE06 single points in our DFT code, with a search for lower electronic states, 2 runs (96 atoms): 79 to 98 s each on one H100.", "r²SCAN+rVV10 single points in our DFT code, with a search for lower electronic states, 3 runs (96 atoms): 193 to 373 s each on 8 vCPUs (AMD EPYC 9755)."]}